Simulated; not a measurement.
{"formula": "Pd2AuBi2", "space_group": "C2/m", "property": "relaxed structure and formation energy", "method": {"name": "r²SCAN", "program": "dft", "known_error": "On compounds other than oxides and halides in our tests, it missed measured formation enthalpies by 0.06 eV per atom and volumes by 1.6% on average. Its competing phases and elements may have used any of our builds. Put on one zero, their energies agreed within 0.13 meV per atom in nine of ten, but about one magnetic run in fifty ended in another state."}, "notes": ["A learned potential took the relaxation's first steps, and DFT finished it. No distortion of lower symmetry was looked for, except any that an order of spins or orbitals brings, so the crystal may be unstable against one.", "The hull is built from a list of measured and predicted phases of these elements, in the same method. Most of those were relaxed by a learned potential and then loosely by DFT, which in a few left the potential's cell as it was.", "In our tests the cohesive energies of 22 transition metals missed by 0.4 eV per atom on average, and a compound carries its elements' errors in proportion.", "Without spin–orbit coupling, which lowers free atoms of Tl, Pb, Bi and Po, the cohesive energy is too high.", "The states at the Fermi level are averaged over about 0.1 eV.", "A label such as Pd1 counts that element's sites, in the structure's order.", "The formation energy is relative to fcc Pd (ferromagnetic in r²SCAN, unlike the real metal; the moments lower that metal by about 10 meV per Pd atom), fcc Au and rhombohedral Bi.", "Our list of phases has no other structure of this formula, so none was compared."], "structure": {"cell": {"a": 12.008, "b": 5.166, "c": 8.125, "beta": 121.38}, "sites": [["Pd", "4i", 0.0025, 0, 0.1901], ["Pd", "4i", 0.3754, 0, 0.9753], ["Au", "4i", 0.1362, 0, 0.604], ["Bi", "4i", 0.2324, 0, 0.1542], ["Bi", "4i", 0.4035, 0, 0.6525]], "relaxed_in": "r²SCAN", "before_relaxation": {"source": "a calculated one from the Alexandria database", "space_group": "C2/m", "cell": {"a": 12.138, "b": 5.191, "c": 8.158, "beta": 121.2}, "sites": [["Pd", "4i", 0.0026, 0, 0.1882], ["Pd", "4i", 0.3768, 0, 0.9755], ["Au", "4i", 0.136, 0, 0.6052], ["Bi", "4i", 0.2338, 0, 0.1546], ["Bi", "4i", 0.4023, 0, 0.6488]]}}, "values": {"formation_energy_eV_per_atom": -0.149, "energy_above_hull_meV_per_atom": 89, "cohesive_energy_eV_per_atom": 3.39, "band_gap_eV": 0.0, "states_at_fermi_level_per_eV_per_atom": 0.44, "unenhanced_sommerfeld_coefficient_mJ_per_K2_per_mol_of_atoms": 1.05, "density_g_per_cm3": 12.78, "volume_Å3_per_atom": 21.51, "magnetic_order": "none", "formation_energy_with_spin_orbit_eV_per_atom": -0.094, "band_gap_with_spin_orbit_eV": 0.0, "states_at_fermi_level_with_spin_orbit_per_eV_per_atom": 0.43, "dimensions_of_bonding": 3, "is_polar": false, "nearest_neighbours_Å": {"Pd–Bi": 2.75, "Au–Au": 2.79}, "neighbours": {"Pd1": "4 Bi (1 at 2.75, 2 at 2.84 and 1 at 2.92 Å), 2 Au at 2.88 and 2.91 Å and 3 Pd (2 at 3.04 and 1 at 3.06 Å)", "Pd2": "5 Bi at 2.77 to 2.83 Å, 3 Pd (1 at 2.80 and 2 at 3.04 Å) and 1 Au at 2.89 Å", "Au": "1 Au at 2.79 Å, 3 Pd (1 at 2.88, 1 at 2.89 and 1 at 2.91 Å) and 5 Bi (1 at 3.02, 2 at 3.13 and 2 at 3.19 Å)", "Bi1": "5 Pd at 2.75 to 2.92 Å and 2 Au at 3.13 Å", "Bi2": "4 Pd (1 at 2.80, 1 at 2.81 and 2 at 2.84 Å) and 3 Au (1 at 3.02 and 2 at 3.19 Å)"}, "shortest_distances_of_other_pairs_Å": {"Bi–Bi": 3.46}, "lowest_mixture_of_other_formulas": [{"formula": "PdBi", "space_group": "P6_3/mmc", "share_of_atoms": 0.8, "formation_energy_eV_per_atom": -0.298, "structure_is_from": "the Materials Project"}, {"formula": "Au", "share_of_atoms": 0.2}], "energy_above_that_mixture_meV_per_atom": 89}, "notes_on_the_results": {"notes": ["The values with spin–orbit coupling rest on a further run, with no atom moved. All the others leave it out. In our tests on four compounds of Pb, formation energies lay 0.12 eV per atom below measured enthalpies on average without the coupling, and 0.03 below with it. The coupling's change in the states at the Fermi level is only rough, above all near a band's edge, since its tetrahedra aren't corrected for the bands' curvature.", "No lower state came from starting with parallel spins."]}, "run_times": {"relaxation_and_ground_state": ["The learned potential PET-MAD, first guess at the structure, which DFT may not use (10 atoms): 21 s on 4 vCPUs (AMD EPYC).", "r²SCAN single point, 2 runs (10 atoms): 18 s (180 k-points, light settings) and 56 s (48 k-points, spin-polarised) on 4 vCPUs (Intel Xeon).", "r²SCAN single point, 3 runs (10 atoms): from 12 s (180 k-points, spin-polarised, light settings) to 15 s (400 k-points) on 16 vCPUs (Intel Xeon), summing to 42 s.", "r²SCAN relaxation, 2 runs (10 atoms): 21 s (192 k-points, 7 steps) and 24 s (400 k-points, 4 steps) on 16 vCPUs (Intel Xeon).", "r²SCAN single point with band energies (10 atoms, 200 k-points, bands at 315 k-points): 22 s on 16 vCPUs (Intel Xeon).", "r²SCAN single point with density of states (10 atoms, 100 k-points, 800-point k-mesh for the density of states): 8 s on 16 vCPUs (AMD EPYC).", "r²SCAN+SOC single point with density of states (10 atoms, 100 k-points, 800-point k-mesh for the density of states): 54 s on 16 vCPUs (Intel Xeon).", "Together these used 52 vCPU-minutes."]}}